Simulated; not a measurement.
{"material": "amorphous SiO₂/largely crystalline HfO₂ with an oxide layer of 75% Dy and 25% Rb", "family": "dipole layers between amorphous silica and largely crystalline hafnia", "design": {"dopant": "Rb", "codopant": "Dy", "share": 75}, "added_cations_1e14_per_cm2": {"Dy": 5.44, "Rb": 1.81}, "method": "Learned potentials made this structure. NEP89 quenched the two films, and PET-MAD relaxed them, and then, with every mass set to 25 u, melted the middle of the stack at 5000 K, held it at 3200 K for 4.5 ps, cooled it to 1400 K in 9 ps and then to 100 K, and relaxed it. r²SCAN in our DFT code at 500 eV (PAW, Γ point, dipole correction) then relaxed it for up to 12 steps, towards 0.12 eV/Å. Atoms tagged 0 stayed where the potentials put them, and those tagged 2 moved as one body. The undoped stacks' and crystalline oxides' values were calculated beforehand in our DFT code, with the same PAW files. A threshold shift is the vacuum step of a blank, which is the same stack with a layer of HfO₂, less this stack's. The learned potential is poor for open 4f shells, so it melted Y in place of Dy, and only the DFT relaxation tells the two apart. There Dy is trivalent, with its 4f electrons held in the core, so their levels are left out of the gap.", "check_against_measurements": "This method missed its check: for six elements, differences between mean shifts were 0.32 V off, where 0.25 was allowed and predicting no change gives 0.44. That supports a large change's direction, and not its size. The other quantities are unchecked. Measured with Dy alone, in other stacks: about −0.25 V from a 1 nm cap, of which an unknown share reached the interface (Van Elshocht et al., Journal of Vacuum Science and Technology B 27, 209, 2009). No measured shift was compared for Rb.", "limits": "There is no silicon channel, gate metal or fixed charge, and the layer was put at the interface by hand. The potentials have no explicit long-range electrostatics. PET-MAD's energies favour large dipoles more than r²SCAN's do, so it probably exaggerates differences between layers. The slab's free faces can set its gap. The melt's height is fixed by an assumed volume for each oxide, which the added thickness mostly repeats.", "note": "This is one small glass. Its step scatters from glass to glass by 0.6 to 1.2 V, depending on the layer, so only the mean of many is a prediction. A state's shares are as our DFT code divides it among the atoms, and another division would give other shares.", "caution": "Some of these results are doubtful; see the notes after them.", "zero_of_the_shifts": "The blank only adds HfO₂ to HfO₂, which should shift nothing, yet its vacuum step lies 0.26 ± 0.05 V from that of the stack with no layer, for an unknown cause. So the zero of these shifts is unsure by about that much, and those from the blank were mostly more negative than the measured ones.", "threshold_shift_of_all_cells_V": {"mean": -0.789, "standard_error": 0.092, "cells": 127, "mean_from_the_stack_with_no_layer": -0.521}, "r2SCAN": {"vacuum_step_hafnia_less_silica_eV": -0.462, "slab_gap_eV": 3.97, "highest_filled_state_shares": {"O": 0.93, "Si": 0.0, "Hf": 0.05, "Dy": 0.01, "Rb": 0.01}, "lowest_empty_state_shares": {"O": 0.4, "Si": 0.0, "Hf": 0.6, "Dy": 0.0, "Rb": 0.0}, "threshold_shift_V": -1.031, "largest_force_left_eV_per_angstrom": 0.107, "dopants": {"Dy": {"effective_coordination_number": 5.11, "oxygen_bond_angstrom": 2.247, "share_of_its_oxygens_on_Si": 0.33, "share_of_its_oxygens_on_Hf": 0.71}, "Rb": {"effective_coordination_number": 4.85, "oxygen_bond_angstrom": 2.903, "share_of_its_oxygens_on_Si": 0.9, "share_of_its_oxygens_on_Hf": 0.2}}, "Si_O_Si_bridges": 43, "oxygens_on_one_Si": 10, "O_O_bonds": 0}, "HSE06_on_that_structure": {"vacuum_step_hafnia_less_silica_eV": -0.562, "slab_gap_eV": 4.94}, "structure_from_the_learned_potentials": {"cell_angstrom": [10.5, 10.5, 29.0], "elements": "O Si Si O O Si Si O O Si O O Si O O O O O Si O O O O O O O O O Si O O Si O O O Si Si O O O Si O O O Si O O Si O O Si Si Si O Si O O O O Si O O Si Si Si O Si Si O O O O Hf Hf O Hf Hf O O O Hf Hf O O O O O O O O O O Hf O O O Hf Hf Hf O O O O O O Hf O Hf O O O O O O O O O Hf Hf Hf O O O Hf O O O Hf O O Hf Hf Hf O O Hf O O Hf O O Hf O Hf O Dy O O Dy O Dy O O O O Dy O O Rb Rb Dy Dy", "tags": "100010111110100100110000101010101110111100001000010111000110101000100110121112112212122212122221121221112221121211222221211111121211212222111122111111111111111111", "positions_angstrom": [[0.023, 10.476, 10.156], [2.773, 7.508, 6.099], [5.548, 6.995, 6.903], [3.584, 1.217, 7.844], [4.441, 2.588, 9.796], [3.217, 6.475, 8.609], [1.532, 7.168, 10.784], [10.296, 3.624, 13.89], [4.733, 0.038, 10.018], [6.246, 9.828, 13.533], [8.443, 2.183, 9.546], [2.497, 7.604, 7.698], [9.725, 5.537, 10.603], [8.548, 8.969, 5.941], [0.393, 4.509, 6.677], [0.532, 2.077, 11.798], [6.854, 7.806, 7.415], [10.115, 5.268, 9.04], [3.756, 1.198, 9.438], [4.996, 0.415, 13.696], [9.142, 8.653, 8.511], [6.147, 5.694, 6.141], [2.276, 0.732, 5.711], [8.913, 0.657, 7.478], [1.856, 7.911, 12.145], [10.33, 0.14, 5.334], [9.342, 4.002, 11.236], [8.212, 4.478, 7.385], [9.915, 3.022, 12.505], [4.796, 1.503, 5.561], [8.67, 6.581, 11.031], [2.027, 4.667, 6.631], [2.989, 6.772, 10.154], [8.449, 2.252, 12.413], [4.724, 4.698, 10.976], [0.05, 9.358, 8.932], [5.397, 3.854, 9.684], [7.425, 0.324, 13.993], [6.333, 9.591, 11.882], [1.637, 10.454, 12.555], [6.69, 4.342, 6.842], [7.545, 0.778, 5.218], [4.416, 7.71, 5.947], [2.776, 3.269, 6.221], [6.202, 0.18, 10.708], [5.593, 3.934, 7.984], [2.401, 5.958, 5.663], [9.656, 5.201, 7.493], [9.346, 6.672, 6.882], [6.477, 1.689, 11.297], [8.824, 0.057, 5.946], [4.946, 4.319, 12.61], [1.094, 0.713, 11.152], [2.364, 1.042, 10.223], [1.202, 10.078, 6.039], [2.55, 5.073, 8.119], [4.798, 6.534, 8.263], [0.818, 8.136, 9.711], [4.348, 5.482, 13.549], [6.364, 1.635, 5.974], [6.929, 3.975, 10.195], [6.475, 1.238, 7.557], [7.807, 2.816, 10.94], [3.366, 1.736, 6.328], [7.773, 1.135, 8.54], [0.888, 9.844, 7.629], [1.691, 8.944, 13.34], [8.456, 7.984, 7.207], [6.737, 3.186, 5.73], [3.024, 8.862, 14.264], [7.288, 10.428, 9.542], [1.851, 8.677, 5.445], [4.521, 3.402, 19.574], [4.536, 2.366, 23.357], [4.943, 7.236, 18.722], [9.874, 0.94, 18.184], [9.727, 6.06, 18.281], [2.785, 1.218, 23.781], [8.012, 4.694, 18.125], [9.76, 7.597, 19.825], [2.783, 10.284, 22.253], [6.288, 10.282, 22.252], [3.097, 6.968, 16.533], [4.535, 3.619, 21.775], [6.234, 4.808, 20.076], [6.288, 8.91, 23.722], [9.786, 8.909, 23.733], [8.046, 8.871, 21.77], [7.814, 7.303, 18.29], [2.783, 6.471, 23.782], [6.306, 9.654, 20.142], [4.536, 0.895, 21.966], [9.783, 5.029, 22.258], [8.035, 6.147, 21.962], [6.286, 1.218, 23.78], [0.95, 7.368, 17.994], [8.152, 8.908, 19.575], [4.535, 7.617, 23.354], [2.772, 6.199, 18.411], [1.027, 8.871, 21.77], [8.038, 3.621, 21.773], [2.704, 7.619, 19.821], [4.37, 4.764, 18.067], [9.302, 2.057, 16.718], [1.034, 0.898, 21.964], [2.782, 5.03, 22.26], [4.534, 6.144, 21.967], [0.944, 8.697, 19.644], [6.43, 2.316, 19.262], [6.287, 3.659, 23.728], [2.818, 4.804, 20.131], [8.037, 0.898, 21.961], [4.298, 2.244, 17.734], [1.185, 4.793, 18.146], [1.034, 3.62, 21.778], [2.781, 8.91, 23.721], [6.285, 6.469, 23.78], [8.037, 2.365, 23.355], [6.285, 5.031, 22.257], [8.013, 3.519, 19.7], [4.536, 8.87, 21.77], [0.926, 9.998, 18.018], [2.729, 10.128, 20.012], [6.313, 5.923, 18.069], [1.144, 2.137, 17.988], [6.013, 2.365, 15.602], [9.81, 10.111, 20.109], [8.037, 7.617, 23.353], [5.808, 5.783, 16.161], [9.781, 3.657, 23.731], [6.401, 2.071, 13.678], [2.804, 0.871, 18.177], [1.032, 7.618, 23.354], [4.552, 10.136, 18.069], [9.782, 6.465, 23.782], [9.786, 10.279, 22.255], [9.785, 1.214, 23.782], [1.033, 6.146, 21.966], [4.444, 8.901, 19.653], [2.845, 2.277, 19.841], [2.496, 3.068, 15.394], [1.112, 3.432, 19.64], [2.785, 3.66, 23.733], [1.034, 2.364, 23.36], [9.823, 4.821, 20.066], [2.999, 1.228, 14.293], [9.671, 2.317, 19.641], [6.161, 8.406, 14.222], [4.413, 3.845, 16.003], [6.535, 4.019, 12.91], [0.321, 3.584, 16.09], [9.907, 5.563, 16.399], [4.388, 2.861, 13.192], [0.728, 5.835, 11.191], [0.487, 8.745, 14.374], [1.673, 8.704, 16.23], [2.609, 0.284, 16.194], [8.109, 10.314, 18.09], [6.197, 7.156, 10.725], [8.78, 6.633, 14.038], [4.558, 7.154, 14.878], [6.233, 1.027, 17.486]]}, "structure_after_r2SCAN": {"cell_angstrom": [10.5, 10.5, 29.0], "elements": "O Si Si O O Si Si O O Si O O Si O O O O O Si O O O O O O O O O Si O O Si O O O Si Si O O O Si O O O Si O O Si O O Si Si Si O Si O O O O Si O O Si Si Si O Si Si O O O O Hf Hf O Hf Hf O O O Hf Hf O O O O O O O O O O Hf O O O Hf Hf Hf O O O O O O Hf O Hf O O O O O O O O O Hf Hf Hf O O O Hf O O O Hf O O Hf Hf Hf O O Hf O O Hf O O Hf O Hf O Dy O O Dy O Dy O O O O Dy O O Rb Rb Dy Dy", "tags": "100010111110100100110000101010101110111100001000010111000110101000100110121112112212122212122221121221112221121211222221211111121211212222111122111111111111111111", "positions_angstrom": [[-0.045, 10.544, 10.073], [2.773, 7.508, 6.099], [5.548, 6.995, 6.903], [3.584, 1.217, 7.844], [4.376, 2.712, 9.798], [3.217, 6.475, 8.609], [1.542, 7.228, 10.801], [10.356, 3.901, 13.678], [4.688, 0.176, 10.092], [6.213, 10.154, 13.585], [8.444, 2.228, 9.498], [2.497, 7.604, 7.698], [9.686, 5.665, 10.556], [8.548, 8.969, 5.941], [0.393, 4.509, 6.677], [0.472, 2.243, 11.634], [6.854, 7.806, 7.415], [10.115, 5.268, 9.04], [3.73, 1.308, 9.43], [4.983, 0.769, 13.635], [9.142, 8.653, 8.511], [6.147, 5.694, 6.141], [2.276, 0.732, 5.711], [8.913, 0.657, 7.478], [1.928, 8.034, 12.108], [10.33, 0.14, 5.334], [9.269, 4.138, 11.135], [8.212, 4.478, 7.385], [9.894, 3.2, 12.382], [4.796, 1.503, 5.561], [8.624, 6.732, 10.889], [2.027, 4.667, 6.631], [2.965, 6.785, 10.146], [8.441, 2.413, 12.353], [4.744, 4.889, 10.834], [0.05, 9.358, 8.932], [5.391, 3.935, 9.645], [7.401, 0.643, 14.021], [6.327, 9.783, 11.954], [1.6, 10.644, 12.349], [6.69, 4.342, 6.842], [7.545, 0.778, 5.218], [4.416, 7.71, 5.947], [2.776, 3.269, 6.221], [6.181, 0.322, 10.738], [5.593, 3.934, 7.984], [2.401, 5.958, 5.663], [9.656, 5.201, 7.493], [9.346, 6.672, 6.882], [6.471, 1.853, 11.233], [8.824, 0.057, 5.946], [4.98, 4.605, 12.473], [1.012, 0.872, 10.994], [2.267, 1.204, 10.064], [1.202, 10.078, 6.039], [2.55, 5.073, 8.119], [4.798, 6.534, 8.263], [0.831, 8.182, 9.721], [4.361, 5.806, 13.328], [6.364, 1.635, 5.974], [6.932, 4.072, 10.104], [6.475, 1.238, 7.557], [7.816, 2.941, 10.856], [3.366, 1.736, 6.328], [7.773, 1.135, 8.54], [0.888, 9.844, 7.629], [1.679, 9.194, 13.172], [8.456, 7.984, 7.207], [6.737, 3.186, 5.73], [3.002, 9.268, 14.086], [7.253, 10.474, 9.576], [1.851, 8.677, 5.445], [4.405, 3.906, 19.274], [4.415, 2.937, 23.012], [4.817, 7.73, 18.418], [9.77, 1.454, 17.802], [9.609, 6.575, 17.952], [2.664, 1.789, 23.436], [7.907, 5.209, 17.791], [9.63, 8.131, 19.491], [2.662, 10.855, 21.909], [6.167, 10.853, 21.907], [2.983, 7.405, 16.253], [4.415, 4.19, 21.43], [6.122, 5.355, 19.734], [6.167, 9.48, 23.377], [9.665, 9.479, 23.388], [7.926, 9.442, 21.425], [7.682, 7.831, 17.965], [2.663, 7.041, 23.437], [6.179, 10.235, 19.752], [4.415, 1.466, 21.621], [9.662, 5.599, 21.913], [7.914, 6.718, 21.617], [6.166, 1.788, 23.435], [0.849, 7.86, 17.715], [8.037, 9.442, 19.241], [4.414, 8.188, 23.009], [2.668, 6.693, 18.133], [0.907, 9.442, 21.425], [7.917, 4.192, 21.428], [2.587, 8.159, 19.508], [4.252, 5.244, 17.764], [9.3, 2.532, 16.296], [0.914, 1.469, 21.62], [2.661, 5.601, 21.915], [4.413, 6.715, 21.622], [0.812, 9.223, 19.329], [6.309, 2.837, 18.991], [6.166, 4.23, 23.383], [2.699, 5.338, 19.812], [7.917, 1.469, 21.617], [4.19, 2.713, 17.472], [1.089, 5.284, 17.83], [0.914, 4.19, 21.433], [2.66, 9.481, 23.377], [6.164, 7.04, 23.436], [7.917, 2.936, 23.011], [6.164, 5.602, 21.912], [7.895, 4.048, 19.373], [4.416, 9.44, 21.425], [0.806, 10.502, 17.698], [2.613, 10.668, 19.686], [6.202, 6.427, 17.776], [1.047, 2.648, 17.681], [6.01, 2.79, 15.49], [9.69, 10.651, 19.771], [7.916, 8.188, 23.008], [5.708, 6.19, 15.882], [9.66, 4.228, 23.387], [6.418, 2.389, 13.618], [2.675, 1.378, 17.886], [0.911, 8.189, 23.01], [4.372, 10.576, 17.71], [9.661, 7.036, 23.438], [9.665, 10.85, 21.911], [9.664, 1.785, 23.438], [0.912, 6.716, 21.622], [4.316, 9.402, 19.327], [2.718, 2.808, 19.547], [2.459, 3.493, 15.112], [0.987, 3.95, 19.322], [2.664, 4.23, 23.388], [0.914, 2.935, 23.015], [9.706, 5.355, 19.732], [2.923, 1.629, 14.038], [9.53, 2.854, 19.244], [6.109, 8.787, 14.359], [4.374, 4.256, 15.744], [6.565, 4.307, 12.782], [0.328, 4.067, 15.832], [9.84, 6.051, 16.093], [4.416, 3.176, 13.083], [0.662, 5.952, 11.219], [0.442, 9.018, 14.16], [1.607, 9.162, 15.999], [2.469, 0.765, 15.908], [8.021, 10.825, 17.743], [6.176, 7.392, 10.626], [8.595, 7.048, 13.885], [4.434, 7.511, 14.64], [6.089, 1.426, 17.304]]}, "notes_on_the_results": {"known_limit": "Where our DFT code holds a lanthanide's 4f shell in the core, it uses pslibrary's PAW files with an added f projector. That projector was set by agreement with VASP, so a repeat in VASP isn't wholly independent. "}, "run_times": ["melt and quench of 2 cells with the learned potential PET-MAD, 64 runs (162 atoms): 2,013 to 7,165 s each on 4 vCPUs (AMD EPYC, Intel Xeon).", "r²SCAN relaxation in our DFT code, 127 runs (162 atoms): 134 to 1,082 s each on 16 vCPUs (AMD EPYC, Intel Xeon).", "HSE06 single point in our DFT code, 4 runs (162 atoms): 441 to 840 s each on 16 vCPUs (AMD EPYC, Intel Xeon)."]}